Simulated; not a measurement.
{"material": "amorphous SiO₂/largely crystalline HfO₂ with an oxide layer of 75% Sr and 25% Mo", "family": "dipole layers between amorphous silica and largely crystalline hafnia", "design": {"dopant": "Sr", "codopant": "Mo", "share": 25}, "added_cations_1e14_per_cm2": {"Mo": 1.81, "Sr": 5.44}, "method": "Learned potentials made this structure. NEP89 quenched the two films, and PET-MAD relaxed them, and then, with every mass set to 25 u, melted the middle of the stack at 5000 K, held it at 3200 K for 4.5 ps, cooled it to 1400 K in 9 ps and then to 100 K, and relaxed it. r²SCAN at 500 eV (PAW, Γ point, dipole correction) then relaxed it for up to 12 steps, towards 0.12 eV/Å. Atoms tagged 0 stayed where the potentials put them, and those tagged 2 moved as one body. The undoped stacks' and crystalline oxides' values were calculated beforehand in the DFT code, with the same PAW files. A threshold shift is the vacuum step of a blank, which is the same stack with a layer of HfO₂, less this stack's.", "check_against_measurements": "This method missed its check: for six elements, differences between mean shifts were 0.32 V off, where 0.25 was allowed and predicting no change gives 0.44. That supports a large change's direction, and not its size. The other quantities are unchecked. No measured shift was compared for Mo. Measured with Sr alone, in other stacks: the most negative of five caps of unknown dose (Kirsch et al., Applied Physics Letters, 2008), whose shifts were 0.25 to 0.6 V in size (Sivasubramani et al., VLSI Symposium 2007).", "limits": "There is no silicon channel, gate metal or fixed charge, and the layer was put at the interface by hand. The potentials have no explicit long-range electrostatics. PET-MAD's energies favour large dipoles more than r²SCAN's do, so it probably exaggerates differences between layers. The slab's free faces can set its gap. The melt's height is fixed by an assumed volume for each oxide, which the added thickness mostly repeats.", "note": "This is one small glass. Its step scatters from glass to glass by 0.6 to 1.2 V, depending on the layer, so only the mean of many is a prediction. A state's shares are as the DFT code divides it among the atoms, and another division would give other shares.", "zero_of_the_shifts": "The blank only adds HfO₂ to HfO₂, which should shift nothing, yet its vacuum step lies 0.26 ± 0.05 V from that of the stack with no layer, for an unknown cause. So the zero of these shifts is unsure by about that much, and those from the blank were mostly more negative than the measured ones.", "threshold_shift_of_all_cells_V": {"mean": -0.851, "standard_error": 0.081, "cells": 127, "mean_from_the_stack_with_no_layer": -0.588}, "r2SCAN": {"vacuum_step_hafnia_less_silica_eV": -0.85, "slab_gap_eV": 3.1, "highest_filled_state_shares": {"Si": 0.01, "O": 0.95, "Hf": 0.03, "Sr": 0.01, "Mo": 0.0}, "lowest_empty_state_shares": {"Si": 0.0, "O": 0.38, "Hf": 0.03, "Sr": 0.01, "Mo": 0.58}, "threshold_shift_V": -0.991, "largest_force_left_eV_per_angstrom": 0.084, "dopants": {"Mo": {"effective_coordination_number": 3.9, "oxygen_bond_angstrom": 1.781, "share_of_its_oxygens_on_Si": 0.0, "share_of_its_oxygens_on_Hf": 0.5}, "Sr": {"effective_coordination_number": 5.54, "oxygen_bond_angstrom": 2.558, "share_of_its_oxygens_on_Si": 0.61, "share_of_its_oxygens_on_Hf": 0.43}}, "Si_O_Si_bridges": 42, "oxygens_on_one_Si": 12, "O_O_bonds": 0}, "structure_from_the_learned_potentials": {"cell_angstrom": [10.5, 10.5, 30.0], "elements": "Si O O O O Si Si O O O Si O Si O O Si Si O Si Si O O O O O O O Si O O Si O O O O O O O Si O Si Si O O Si O Si O O O O Si O O O O Si O O O Si O O Si O O Si O O Si Si Si O O O O Hf O O Hf Hf O O O O O Hf O O O O O Hf O O O Hf O O O O O O Hf O O Hf Hf Hf O O O O O Hf O O Hf Hf Hf O O Hf O O Hf O O O O Hf Hf O O Hf O Hf O Hf Hf O Hf Hf O O O O Sr O O O Mo Sr O Sr Sr O Sr O Mo O Sr O O", "tags": "11111010010010001101010101001101001111001001101010010010000111100101101111211121121112111212112221221111212212122111111222222121212211222212222211111111111111111111", "positions_angstrom": [[7.575, 3.605, 12.549], [6.327, 7.148, 12.126], [3.798, 5.771, 13.087], [7.99, 7.536, 14.122], [7.588, 3.539, 10.88], [1.683, 9.349, 6.06], [9.224, 6.742, 9.777], [3.358, 4.165, 8.656], [4.925, 0.256, 5.817], [8.402, 7.898, 10.587], [9.61, 0.079, 6.244], [5.833, 0.377, 8.284], [4.365, 1.975, 11.142], [0.012, 7.313, 8.936], [5.95, 8.423, 5.488], [5.747, 9.278, 8.554], [7.521, 2.102, 10.121], [6.273, 3.061, 13.27], [7.364, 8.308, 6.332], [7.249, 8.717, 15.042], [2.105, 6.207, 7.903], [10.411, 3.132, 10.915], [8.967, 1.576, 6.066], [5.681, 9.495, 19.716], [4.511, 8.769, 7.609], [5.796, 8.813, 10.121], [7.072, 8.589, 7.915], [4.584, 9.181, 6.015], [8.275, 10.018, 14.848], [3.988, 3.488, 11.653], [1.116, 0.447, 8.365], [3.384, 0.847, 11.973], [8.209, 4.13, 6.756], [3.106, 8.949, 5.337], [9.177, 4.814, 15.711], [1.63, 4.696, 12.094], [7.308, 9.608, 12.243], [5.678, 8.92, 14.681], [8.014, 2.541, 6.988], [8.266, 6.064, 8.657], [7.014, 6.359, 13.455], [0.682, 6.831, 7.531], [0.907, 7.991, 6.453], [8.67, 1.158, 10.836], [6.973, 8.429, 11.265], [1.533, 2.036, 8.35], [9.762, 1.946, 11.774], [8.243, 2.182, 8.56], [1.23, 4.865, 9.614], [2.145, 10.183, 7.372], [6.48, 2.259, 6.58], [1.83, 0.157, 11.525], [10.131, 0.107, 7.802], [10.202, 5.732, 6.875], [8.894, 2.633, 12.976], [7.892, 6.78, 6.163], [8.597, 5.654, 7.107], [3.987, 2.076, 7.39], [8.492, 9.428, 5.924], [9.782, 5.751, 10.937], [0.458, 4.63, 10.971], [3.435, 5.984, 10.551], [5.946, 1.663, 10.697], [5.31, 1.259, 7.021], [0.48, 10.253, 5.366], [3.583, 1.73, 9.791], [3.064, 2.584, 8.588], [1.396, 0.046, 9.932], [1.796, 9.212, 12.164], [2.675, 5.5, 9.223], [3.24, 4.945, 11.888], [5.936, 2.136, 17.273], [0.559, 3.688, 17.482], [2.613, 3.078, 19.671], [2.064, 9.385, 22.85], [2.066, 0.213, 18.969], [8.552, 10.451, 16.929], [2.446, 8.299, 17.707], [9.063, 9.385, 22.848], [3.675, 9.632, 19.035], [2.215, 6.73, 20.622], [3.815, 9.058, 24.662], [3.621, 8.104, 20.342], [0.334, 7.194, 16.08], [1.682, 5.982, 18.834], [2.06, 1.412, 22.648], [8.861, 2.096, 20.551], [0.353, 5.4, 21.009], [0.336, 2.627, 20.725], [5.564, 4.133, 22.848], [7.629, 0.113, 21.069], [9.064, 4.136, 22.851], [5.9, 7.567, 20.517], [5.719, 6.509, 18.998], [3.813, 1.366, 24.602], [0.312, 6.618, 24.613], [3.815, 10.497, 23.132], [7.536, 8.491, 16.626], [7.314, 6.616, 24.608], [2.065, 4.136, 22.847], [7.949, 7.995, 20.367], [8.825, 0.818, 18.992], [3.84, 0.428, 20.923], [5.842, 0.929, 20.478], [0.316, 3.807, 24.661], [2.848, 8.563, 14.863], [5.563, 7.912, 24.238], [0.313, 10.499, 23.133], [9.144, 3.37, 17.205], [7.312, 3.807, 24.663], [0.198, 0.094, 21.039], [0.313, 9.06, 24.661], [9.061, 1.413, 22.651], [0.217, 7.891, 20.16], [0.905, 4.076, 19.342], [10.462, 6.476, 13.486], [9.302, 6.301, 18.418], [9.31, 9.532, 20.067], [9.007, 6.205, 20.41], [9.063, 7.913, 24.239], [9.065, 6.664, 22.654], [3.815, 6.616, 24.61], [5.563, 2.661, 24.238], [5.561, 1.412, 22.652], [0.313, 1.366, 24.604], [1.949, 1.408, 20.512], [7.312, 9.058, 24.662], [4.947, 2.396, 16.053], [5.561, 6.66, 22.654], [3.66, 5.468, 21.053], [9.064, 2.661, 24.237], [2.063, 7.914, 24.242], [9.801, 9.199, 18.084], [6.95, 2.62, 20.646], [0.314, 5.251, 23.139], [5.565, 9.383, 22.846], [3.814, 5.25, 23.137], [7.314, 1.365, 24.609], [0.39, 7.483, 18.074], [7.314, 5.248, 23.136], [2.062, 6.664, 22.657], [2.064, 2.661, 24.234], [7.315, 10.499, 23.135], [3.813, 3.807, 24.662], [7.248, 5.531, 21.026], [4.57, 9.597, 17.177], [4.358, 6.646, 16.417], [4.285, 4.418, 14.979], [5.226, 1.772, 18.736], [1.624, 4.855, 15.034], [6.954, 3.448, 17.485], [3.71, 8.257, 16.328], [6.239, 0.94, 14.285], [6.795, 0.808, 16.889], [7.032, 6.173, 16.967], [9.762, 8.961, 12.87], [9.372, 1.648, 16.371], [5.297, 4.216, 19.779], [7.918, 5.157, 12.867], [0.15, 5.736, 15.025], [9.165, 3.775, 19.309], [3.952, 8.143, 12.714], [0.485, 0.944, 12.219], [6.14, 5.876, 14.673]]}, "structure_after_r2SCAN": {"cell_angstrom": [10.5, 10.5, 30.0], "elements": "Si O O O O Si Si O O O Si O Si O O Si Si O Si Si O O O O O O O Si O O Si O O O O O O O Si O Si Si O O Si O Si O O O O Si O O O O Si O O O Si O O Si O O Si O O Si Si Si O O O O Hf O O Hf Hf O O O O O Hf O O O O O Hf O O O Hf O O O O O O Hf O O Hf Hf Hf O O O O O Hf O O Hf Hf Hf O O Hf O O Hf O O O O Hf Hf O O Hf O Hf O Hf Hf O Hf Hf O O O O Sr O O O Mo Sr O Sr Sr O Sr O Mo O Sr O O", "tags": "11111010010010001101010101001101001111001001101010010010000111100101101111211121121112111212112221221111212212122111111222222121212211222212222211111111111111111111", "positions_angstrom": [[7.635, 3.621, 12.549], [6.485, 7.209, 12.209], [3.99, 5.78, 13.078], [8.304, 7.533, 14.096], [7.649, 3.551, 10.886], [1.683, 9.349, 6.06], [9.229, 6.756, 9.779], [3.358, 4.165, 8.656], [4.925, 0.256, 5.817], [8.442, 7.946, 10.565], [9.61, 0.079, 6.244], [5.833, 0.377, 8.284], [4.415, 1.99, 11.138], [0.012, 7.313, 8.936], [5.95, 8.423, 5.488], [5.747, 9.278, 8.554], [7.567, 2.113, 10.125], [6.327, 3.104, 13.281], [7.364, 8.308, 6.332], [7.843, 8.708, 15.192], [2.105, 6.207, 7.903], [10.452, 3.205, 11.079], [8.967, 1.576, 6.066], [6.588, 9.626, 19.861], [4.511, 8.769, 7.609], [5.847, 8.84, 10.142], [7.072, 8.589, 7.915], [4.584, 9.181, 6.015], [8.853, 9.98, 14.864], [4.052, 3.505, 11.647], [1.116, 0.447, 8.365], [3.427, 0.869, 11.956], [8.209, 4.13, 6.756], [3.106, 8.949, 5.337], [9.773, 4.788, 15.923], [1.727, 4.802, 12.1], [7.387, 9.685, 12.264], [6.243, 8.976, 15.036], [8.014, 2.541, 6.988], [8.266, 6.064, 8.657], [7.248, 6.402, 13.483], [0.682, 6.831, 7.531], [0.907, 7.991, 6.453], [8.751, 1.19, 10.806], [7.05, 8.499, 11.294], [1.533, 2.036, 8.35], [9.813, 1.934, 11.808], [8.243, 2.182, 8.56], [1.232, 4.864, 9.634], [2.145, 10.183, 7.372], [6.48, 2.259, 6.58], [1.907, 0.167, 11.512], [10.131, 0.107, 7.802], [10.202, 5.732, 6.875], [8.868, 2.537, 13.011], [7.892, 6.78, 6.163], [8.597, 5.654, 7.107], [3.987, 2.076, 7.39], [8.492, 9.428, 5.924], [9.846, 5.837, 10.982], [0.515, 4.696, 11.034], [3.478, 5.994, 10.527], [5.999, 1.685, 10.679], [5.31, 1.259, 7.021], [0.48, 10.253, 5.366], [3.615, 1.756, 9.792], [3.064, 2.584, 8.588], [1.431, 0.033, 9.926], [1.924, 9.213, 12.152], [2.675, 5.5, 9.223], [3.344, 4.98, 11.898], [6.753, 2.208, 17.414], [1.335, 3.868, 17.489], [3.441, 3.299, 19.721], [3.011, 9.581, 23.01], [2.95, 0.427, 19.152], [9.351, 10.446, 16.999], [3.32, 8.516, 17.875], [10.009, 9.581, 23.008], [4.535, 9.806, 19.181], [3.178, 6.832, 20.766], [4.761, 9.254, 24.822], [4.546, 8.242, 20.487], [1.435, 6.885, 16.304], [2.641, 6.096, 18.984], [3.006, 1.608, 22.808], [9.808, 2.148, 20.692], [1.283, 5.575, 21.152], [1.241, 2.837, 20.874], [6.51, 4.329, 23.008], [8.596, 0.26, 21.208], [10.011, 4.333, 23.012], [6.795, 7.7, 20.637], [6.651, 6.619, 19.131], [4.76, 1.562, 24.762], [1.259, 6.814, 24.773], [4.762, 10.694, 23.292], [8.331, 8.406, 16.696], [8.26, 6.813, 24.768], [3.011, 4.332, 23.007], [8.865, 8.192, 20.489], [9.691, 0.9, 19.031], [4.758, 0.621, 21.09], [6.772, 1.034, 20.63], [1.263, 4.003, 24.822], [3.536, 8.773, 15.032], [6.51, 8.108, 24.398], [1.259, 10.696, 23.293], [9.966, 3.256, 17.347], [8.259, 4.003, 24.824], [1.049, 0.326, 21.161], [1.259, 9.256, 24.821], [10.008, 1.609, 22.812], [1.165, 8.082, 20.274], [1.694, 4.255, 19.393], [10.883, 6.497, 13.824], [10.344, 6.335, 18.662], [10.256, 9.671, 20.136], [9.949, 6.46, 20.608], [10.009, 8.109, 24.399], [10.011, 6.86, 22.814], [4.761, 6.812, 24.77], [6.509, 2.857, 24.398], [6.508, 1.608, 22.812], [1.26, 1.562, 24.765], [2.873, 1.654, 20.661], [8.258, 9.254, 24.823], [5.748, 2.512, 16.215], [6.508, 6.856, 22.815], [4.65, 5.626, 21.215], [10.01, 2.857, 24.398], [3.009, 8.11, 24.402], [10.641, 9.225, 18.123], [7.902, 2.711, 20.779], [1.26, 5.448, 23.299], [6.511, 9.579, 23.006], [4.761, 5.446, 23.297], [8.261, 1.561, 24.769], [1.366, 7.585, 18.193], [8.261, 5.444, 23.296], [3.009, 6.86, 22.817], [3.01, 2.857, 24.394], [8.261, 10.695, 23.295], [4.76, 4.003, 24.822], [8.198, 5.715, 21.179], [5.388, 9.825, 17.351], [5.057, 6.836, 16.584], [4.694, 4.308, 14.948], [6.095, 1.854, 18.895], [2.062, 4.483, 14.825], [7.798, 3.488, 17.627], [4.581, 8.487, 16.401], [6.874, 1.013, 14.405], [7.631, 0.898, 16.977], [7.663, 6.069, 16.99], [10.032, 8.838, 12.822], [10.256, 1.556, 16.401], [6.284, 4.333, 19.975], [8.072, 5.151, 12.851], [0.805, 5.584, 15.228], [10.052, 3.714, 19.349], [4.049, 8.149, 12.765], [0.538, 0.917, 12.202], [6.452, 5.885, 14.734]]}, "run_times": ["melt and quench of 2 cells with the learned potential PET-MAD, 64 runs (164 atoms): 2,013 to 4,847 s each on 4 vCPUs (AMD EPYC, Intel Xeon).", "r²SCAN relaxation, 128 runs (164 atoms): 104 to 1,006 s each on 16 vCPUs (AMD EPYC, Intel Xeon).", "HSE06 single point, 4 runs (164 atoms): 482 to 941 s each on 16 vCPUs (AMD EPYC, Intel Xeon)."]}